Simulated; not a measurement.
{"formula": "ScSnMoO6", "space_group": "P4_2nm", "property": "dielectric response", "method": {"name": "PBEsol+U (U = 4.38 eV on Mo) perturbation theory, at 0 K, in its magnetic order", "program": "dft", "known_error": "In our tests of PBEsol on magnetic insulators, nearly all with a U, the electronic permittivity was typically 17% above the measured one (17 crystals, whose mean errors ran from 5 to 40%), and the static one typically 15% off, mostly too high, and at worst by about 43% (19, many measured at room temperature), but no tested crystal had a moment on a 4d or 5d metal."}, "notes": ["The indices and the reflectance, at normal incidence, hold well below the gap and above the vibrations, and the polarisability is by Clausius and Mossotti's relation. A single permittivity is a mean over directions, and the single index and the reflectance follow from the mean electronic permittivity. The principal indices are listed lowest first, and the birefringence is their spread.", "Tensors have x along a and y in the plane of a and b, and a Born tensor is that of the atom at its site's listed position, with a row for each direction of the field. An element's sites are numbered in the structure's order.", "The listed frequencies are harmonic, at Γ and transverse, with each degenerate set given once. Stability away from Γ wasn't calculated.", "The static permittivity is for a cell that keeps its shape, so it leaves out any part from a piezoelectric strain.", "The values leave out spin–orbit coupling.", "The remaining notes are on the crystal's structure and ground state.", "The gap in r²SCAN+U may be too narrow, but a U on Mo or W can also open a gap in a crystal that is really a metal.", "r²SCAN+U can choose the wrong magnetic order, or give one to a crystal that really has none.", "A U can give moments to a compound with one d electron that really has none, as it does the metal SrVO₃, and VO₂, whose ions really pair."], "structure": {"cell": {"a": 4.71, "c": 9.556}, "sites": [["Sc", "2a", 0, 0, 0], ["Sn", "2a", 0, 0, 0.3368], ["Mo", "2a", 0, 0, 0.6691], ["O", "4c", 0.1894, 0.1894, 0.5093], ["O", "4c", 0.1943, 0.1943, 0.8312], ["O", "4c", 0.2106, 0.2106, 0.1744]], "relaxed_in": "r²SCAN+U (U = 2.7 eV on Mo)", "starting_structure": "a calculated one from the Alexandria database"}, "values": {"static_permittivity": 33.1, "electronic_permittivity": 5.79, "ionic_permittivity": 27.3, "refractive_index": 2.41, "principal_refractive_indices": [2.364, 2.364, 2.488], "birefringence": 0.124, "reflectance_below_the_gap": 0.17, "electronic_polarisability_Å3_per_formula_unit": 15.5, "static_permittivity_tensor": [[38.5, 0, 0], [0, 38.5, 0], [0, 0, 22.2]], "electronic_permittivity_tensor": [[5.59, 0, 0], [0, 5.59, 0], [0, 0, 6.19]], "born_charges_e": [{"site": "Sc", "mean": 4.48, "tensor": [[4.37, -0.46, 0], [-0.46, 4.37, 0], [0, 0, 4.68]]}, {"site": "Sn", "mean": 4.75, "tensor": [[4.7, -0.22, 0], [-0.22, 4.7, 0], [0, 0, 4.86]]}, {"site": "Mo", "mean": 6.78, "tensor": [[6.6, -1.58, 0], [-1.58, 6.6, 0], [0, 0, 7.14]]}, {"site": "O1", "mean": -2.55, "tensor": [[-2.36, -1.0, 0.69], [-1.0, -2.36, 0.69], [0.7, 0.7, -2.93]]}, {"site": "O2", "mean": -2.58, "tensor": [[-2.26, -0.88, -0.42], [-0.88, -2.26, -0.42], [-0.59, -0.59, -3.22]]}, {"site": "O3", "mean": -2.88, "tensor": [[-3.22, -1.94, 0.11], [-1.94, -3.22, 0.11], [0.03, 0.03, -2.19]]}], "infrared_active_frequencies_cm-1": [100, 128, 175, 230, 270, 270, 271, 288, 316, 330, 364, 415, 444, 449, 479, 491, 542, 544, 575, 594, 669, 748], "permittivity_that_each_adds": [2.37, 2.88, 10.5, 0.44, 0.21, 0.05, 2.08, 0.03, 1.81, 0.44, 3.18, 0.15, 0.0, 0.26, 0.27, 1.59, 0.0, 0.71, 0.03, 0.26, 0.02, 0.0], "other_optical_frequencies_cm-1": [126, 140, 196, 219, 246, 291, 314, 356, 387, 457, 556, 583, 632, 682, 775], "highest_polar_longitudinal_frequency_cm-1": 758}, "ground_state": {"method": "r²SCAN+U", "program": "dft", "energy_above_hull_meV_per_atom": 28, "magnetic_order": "antiferromagnetic"}, "notes_on_the_results": {"notes": ["Perturbation theory here doesn't take r²SCAN+U with spin, so the crystal was relaxed again in PBEsol+U, with a U of 4.38 eV on Mo. These results are for that crystal, and the structure that is given is the one from which it began. The new cell is 0.3% smaller, and its gap on the k-mesh is 2.05 eV.", "Of the 27.3 that the ions add to the mean permittivity, 10.5 comes from the vibration at 175 cm⁻¹ (kinetic energy 74% O and 14% Sn), 3.18 from that at 364 cm⁻¹ (56% O and 39% Mo) and 2.88 from that at 128 cm⁻¹ (58% Sc and 28% Mo). The lowest vibration that adds 0.1 or more is at 100 cm⁻¹ (67% Sn and 24% Mo), and adds 2.37. The polar vibrations' mean frequency, weighted by what each adds and taken over inverse squares, is 178 cm⁻¹.", "The lowest optical vibration's kinetic energy is 67% Sn and 24% Mo, and the highest one's 100% O."]}, "run_times": {"this_property": ["PBEsol+U single point, 5 runs (18 atoms, spin-polarised): from 11 s (32 k-points, light settings) to 1.8 min (192 k-points) on 4 vCPUs, summing to 4.1 min.", "PBEsol+U search for the lowest filling of the orbitals, 2 runs (18 atoms, 18 k-points, spin-polarised, light settings): 11 to 74 s each on 4 vCPUs (Intel Xeon).", "PBEsol+U relaxation (18 atoms, 75 k-points, spin-polarised, 5 steps): 63 s on 16 vCPUs (AMD EPYC).", "PBEsol+U single point with band energies, 2 runs (18 atoms, 192 k-points, spin-polarised): 52 s (bands at 30 k-points) and 60 s (bands at 87 k-points) on 16 vCPUs (AMD EPYC).", "PBEsol+U DFPT Γ-point phonons, permittivity and Born charges with their ground state (18 atoms, 64 k-points, 64-point k-mesh for the field's response in a reduced basis, spin-polarised): 21 min on 16 vCPUs (AMD EPYC).", "Together these used 6.8 vCPU-hours."]}}